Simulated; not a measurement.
{"formula": "Ce3Os", "space_group": "Pnma", "property": "electric field gradients and quadrupole couplings", "method": {"name": "r²SCAN", "program": "dft", "known_error": "These runs use the DFT code's usual PAW data, as the ground state did."}, "notes": ["The gradients are for atoms at rest. Vzz is the tensor's principal value of largest size. A coupling is the size of eQVzz/h, for the isotope's tabulated quadrupole moment Q (Stone, IAEA, INDC(NDS)-0833, 2021). A site's number counts its element's sites in the structure's order.", "Spin–orbit coupling is left out, which can move the gradients at and beside Ce and Os. In our tests it moved some heavy elements' by next to nothing, and Bi's in Bi₂Se₃ by over half.", "We haven't compared a gradient at Os with measurement, so the known error doesn't cover it.", "The gradients are those of the magnetic state, whose order, uneven filling of the orbitals or slight distortion can give a site a gradient or an asymmetry that the structure's symmetry forbids. Where it makes a site's atoms differ, the largest is given. An NQR line leaves out the hyperfine field of that order, which would split it.", "The remaining notes are on the crystal's structure and ground state.", "r²SCAN leaves the 4f electron of trivalent Ce at the Fermi level, which can make an insulator a metal. A partly filled 4f shell has several states in r²SCAN, and a calculation can end in one that is up to 0.1 eV per atom above the lowest.", "r²SCAN can give a metal moments that are too large, or that the real one lacks, and can choose the wrong order."], "structure": {"cell": {"a": 7.2, "b": 9.82, "c": 6.395}, "sites": [["Ce", "4c", 0.0573, 0.25, 0.1373], ["Ce", "8d", 0.165, 0.0654, 0.6613], ["Os", "4c", 0.374, 0.25, 0.9549]], "relaxed_in": "r²SCAN", "starting_structure": "a calculated one from the Materials Project"}, "values": {"sites": {"Ce1": {"Vzz_1e21_V_per_m2": null}, "Ce2": {"Vzz_1e21_V_per_m2": null}, "Os": {"Vzz_1e21_V_per_m2": 32.8, "asymmetry": 0.1, "Vzz_axis": "towards a neighbouring Ce", "isotope": "189Os", "quadrupole_coupling_size_MHz": 682, "highest_NQR_line_MHz": 341}}}, "ground_state": {"method": "r²SCAN", "program": "dft", "energy_above_hull_meV_per_atom": 16, "magnetic_order": "ferromagnetic"}, "notes_on_the_results": {"notes": ["In 10²¹ V/m², Vzz comes out as −7.38 (asymmetry 0.59) at Ce1 and −6.08 (asymmetry 0.50) at Ce2. That isn't given as a value, since the f shell may be partly filled, and this calculation can't be relied on for which of its orbitals are filled.", "Among the atoms of Os, Vzz lies along 2 different directions.", "By Löwdin's projections in the DFT code, Os's d orbitals hold 7.07 electrons, and dxy + dx²−y² − (dxz + dyz)/2 − dz² is +0.04, with z along the axis of Vzz. These counts move charge from anions to cations, so they compare only between sites with like neighbours, and to about 0.03 electron. A positive imbalance makes Vzz more positive, but uneven p orbitals, which aren't counted, often outweigh it."]}, "run_times": {"this_property": ["r²SCAN single point with electric field gradients (16 atoms, 420 k-points, spin-polarised): 3.0 min on 16 vCPUs (Intel Xeon).", "r²SCAN single point with electric field gradients on a coarser k-mesh as a check (16 atoms, 200 k-points, spin-polarised): 3.8 min on 16 vCPUs (Intel Xeon).", "r²SCAN single point (16 atoms, 200 k-points, spin-polarised): 13 min on 16 vCPUs (AMD EPYC).", "Together these used 5.4 vCPU-hours."]}}